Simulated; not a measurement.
{"formula": "C9H27Ge4", "space_group": "R-3", "property": "orbital make-up of the electronic states", "method": {"name": "r²SCAN+rVV10, with Löwdin's projections of the states", "program": "our DFT code", "known_error": "In our tests on 61 crystals, our DFT code and VASP agreed within 0.05 eV on a centre and 1 point on a share nine times in ten, but another choice of orbitals often changes a share by 10 to 60% of itself, and typically moves a centre by 0.1 eV, or by 0.3 for an early metal's d and 0.7 for a metal's p."}, "notes": ["Our DFT code projects the states on free atoms' orbitals, made orthogonal by Löwdin's method, and our own script averages over energy, so counts and shares are approximate.", "A shell's centre is the mean energy of the middle 80% of its filled states, over all its element's atoms, and its marks are the means around their 10% and 90% points. Its count includes its share of the bonds, so a formally empty shell has one too.", "Energies are from the valence-band top, and states are counted down to −12 eV, or −17 for Ge 4s, Ge 4p and C 2p. A shell may have gaps between its marks, so its centre is a mean and needn't be a level. Weight in a distant band can pull a mark far out, and the centre too.", "The shares of the highest filled and the lowest empty state are means over any states that are degenerate with them. Those within 0.3 eV can differ, since a flatter band nearby can outweigh that state.", "The rest of the states lies in shells that aren't named, such as most elements' outer s, or in no orbital, as between the atoms.", "The remaining notes are on the crystal's structure and ground state.", "In a crystal of molecules, the gap in r²SCAN+rVV10 was typically 35 to 45% narrower than by G₀W₀ in our tests."], "structure": {"cell": {"a": 15.719, "c": 11.017}, "sites": [["Ge", "6c", 0, 0, 0.1108], ["Ge", "18f", 0.0722, 0.1643, 0.1971], ["C", "18f", 0.0214, 0.7883, 0.7812], ["C", "18f", 0.0402, 0.8768, 0.3594], ["C", "18f", 0.0723, 0.5864, 0.7646], ["H", "18f", 0.0065, 0.7307, 0.8471], ["H", "18f", 0.0038, 0.7678, 0.0754], ["H", "18f", 0.0128, 0.7577, 0.6899], ["H", "18f", 0.0029, 0.5569, 0.8139], ["H", "18f", 0.0391, 0.1722, 0.641], ["H", "18f", 0.0581, 0.9378, 0.4211], ["H", "18f", 0.0589, 0.5452, 0.6804], ["H", "18f", 0.0747, 0.8359, 0.3937], ["H", "18f", 0.0974, 0.8466, 0.7922]], "relaxed_in": "r²SCAN+rVV10", "starting_structure": "a measured one from the Crystallography Open Database"}, "values": {"filled_shells": {"Ge 4s": {"electrons_per_atom": 1.1, "centre_eV": -7.84, "lower_mark_eV": -13.0, "upper_mark_eV": -4.8}, "Ge 4p": {"electrons_per_atom": 2.3, "centre_eV": null, "lower_mark_eV": null, "upper_mark_eV": -0.1}, "C 2p": {"electrons_per_atom": 3.6, "centre_eV": -3.95, "lower_mark_eV": -5.7, "upper_mark_eV": -1.5}, "H 1s": {"electrons_per_atom": 0.7, "centre_eV": -4.83, "lower_mark_eV": -9.9, "upper_mark_eV": -3.1}}, "shares_within_0.3_eV_of_the_valence_band_top_percent": {"Ge 4p": 68, "C 2p": 21, "H 1s": 6, "Ge 4s": 3, "the rest": 2}, "shares_within_0.3_eV_of_the_conduction_band_bottom_percent": {"Ge 4p": 35, "Ge 4s": 21, "H 1s": 16, "C 2p": 5, "the rest": 23}, "shares_of_the_highest_filled_state_percent": {"Ge 4p": 68, "C 2p": 21, "H 1s": 6, "Ge 4s": 3, "the rest": 2}, "shares_of_the_lowest_empty_state_percent": {"H 1s": 27, "Ge 4p": 20, "Ge 4s": 18, "C 2p": 2, "the rest": 33}}, "ground_state": {"method": "r²SCAN+rVV10", "program": "our DFT code", "energy_above_hull_meV_per_atom": 75, "magnetic_order": "none"}, "notes_on_the_results": {"notes": ["Part of Ge 4p lies far down, among the s bands, which pull its lower mark down to −9.9 eV, and can pull its centre too, which comes out at −2.46 eV, so neither is given as a value."]}, "run_times": {"this_property": ["Our DFT code, r²SCAN+rVV10 single point with density of states (80 atoms, 3×3×3 k-mesh, 7×7×7 k-mesh for the density of states): 2.4 min on 16 vCPUs (Intel Xeon)."]}}